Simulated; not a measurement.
{"formula": "Hf3Ge2", "space_group": "P4/mbm", "property": "relaxed structure and ground state", "method": {"name": "revPBE", "program": "dft", "in_general": "The crystal is relaxed with density functional theory in a plane-wave PAW code, using revPBE, a GGA functional, with spin. DFT starts from a learned potential's guess (PET-MAD or PET-OMat) where that lies near the starting structure, and from the starting structure too where the guess goes far. A few collinear magnetic orders are tried wherever a moment survives, and the relaxation keeps the starting symmetry unless such an order lowers it. All this is at 0 K, for perfectly ordered crystals, without zero-point energy, spin–orbit coupling, a Hubbard U or long-range dispersion forces."}, "values": {"volume_Å3_per_atom": 19.33, "density_g_per_cm3": 11.7, "formation_energy_eV_per_atom": -0.664, "band_gap_eV": 0.0, "magnetic_order": "none"}, "structure": {"cell": {"a": 7.198, "c": 3.731}, "sites": [["Hf", "2a", 0, 0, 0], ["Hf", "4h", 0.1697, 0.6697, 0.5], ["Ge", "4g", 0.3689, 0.8689, 0]], "relaxed_in": "revPBE", "starting_structure": "a calculated one from the Materials Project", "before_relaxation": {"space_group": "P4/mbm", "cell": {"a": 7.1, "c": 3.701}, "sites": [["Hf", "2a", 0, 0, 0], ["Hf", "4h", 0.17, 0.67, 0.5], ["Ge", "4g", 0.3695, 0.8695, 0]]}}, "notes_on_the_results": {"notes": ["Relaxed Hf₃Ge₂: space group P4/mbm, 10 atoms in the primitive cell, 19.33 Å³ per atom, 11.70 g/cm³", "Neighbours: Hf1 has 4 Ge at 2.82 Å and 10 Hf (8 at 3.26 and 2 at 3.73 Å). Hf2 has 6 Ge (2 at 2.76 and 4 at 2.87 Å) and 5 Hf (4 at 3.26 and 1 at 3.45 Å). Ge has 1 Ge at 2.67 Å and 8 Hf (2 at 2.76, 2 at 2.82 and 4 at 2.87 Å).", "Formation energy: −0.664 eV per atom, from hcp Hf (space group P6_3/mmc) and Ge (space group Fd-3m).", "Magnetism: no moments. No lower state came from starting with parallel spins. The first, coarse run had moments, which died in the relaxation.", "Band gap (revPBE): none, so it is a metal. The density of states at the Fermi level, averaged over about 0.1 eV, is 0.71 per eV per atom."]}, "run_times": {"this_calculation": ["revPBE single point, 5 runs (10 atoms): from 8 s (48 k-points, spin-polarised) to 15 s (160 k-points, spin-polarised, light settings) on 4 vCPUs (AMD EPYC), summing to 53 s.", "revPBE relaxation, 2 runs (10 atoms, 192 k-points, spin-polarised, 5 steps): 8 s each on 16 vCPUs (AMD EPYC).", "revPBE single point with band energies (10 atoms, 224 k-points, bands at 138 k-points): 36 s on 4 vCPUs (AMD EPYC).", "Together these used 10 vCPU-minutes."]}}